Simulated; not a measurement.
{"formula": "MgNi", "space_group": "P6_3/mmc", "property": "Bader charges", "method": {"name": "r²SCAN, with Bader's analysis of the density", "program": "our DFT code", "known_error": "In our tests on over 100 crystals, our DFT code's and VASP's mean charges of an element differed by 0.01 e in the median, and by about 0.3 e at most, in perchlorates, where our DFT code's match a calculation with all the electrons."}, "notes": ["A Bader charge is not an oxidation state: in a salt it's usually smaller, and in an alloy it also counts how the atoms share the space.", "Our own script averages the atoms' charges, and gives any maximum of the density on a bond between two like atoms of a non-metal or metalloid to those atoms.", "Electrons between the atoms, as in an electride, count as an atom's unless the density has a maximum there."], "values": {"mean_charges_e": {"Mg": 1.53, "Ni": -1.53}, "mean_basin_volumes_Å3": {"Mg": 6.0, "Ni": 22.5}}, "structure": {"cell": {"a": 4.986, "c": 7.948}, "sites": [["Mg", "2a", 0, 0, 0], ["Mg", "4f", "1/3", "2/3", 0.0716], ["Ni", "6h", 0.8242, 0.6484, 0.25]], "relaxed_in": "r²SCAN", "starting_structure": "a calculated one from the Alexandria database"}, "ground_state": {"method": "r²SCAN", "program": "our DFT code", "energy_above_hull_meV_per_atom": 47, "magnetic_order": "none"}, "notes_on_the_results": {"notes": ["The remaining notes are on the crystal's structure and ground state.", "Another structure of this formula, one built by analogy with a form of MgCo, in space group Fd-3m, lies 40 meV per atom below the crystal."]}, "run_times": {"this_property": ["Our DFT code, r²SCAN single point with Bader charges (12 atoms, 700 k-points): 44 s on 4 vCPUs (Intel Xeon)."]}}